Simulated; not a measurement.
{"property": "binding energies and charge levels of a defect pair", "host": "silicon", "formula": "Si", "space_group": "Fd-3m", "defect": "Bi on a site of Si next to P on a site of Si", "symbol": "Bi_Si–P_Si", "method": "The defects' values and the gaps are calculated by DFT, and not measured. The main ones are the hybrid HSE06's, with r²SCAN's beside them where those were obtained. The program is the DFT code, a plane-wave PAW code, at 420 eV, with one mean-value k-point in each supercell. In every functional the cell is held at r²SCAN's lattice, and the host's sites and the distances between them are r²SCAN's. At each charge r²SCAN relaxed many starts in the small cell (sites, bonds made or broken, spins and random moves), and the best of those in the main cell. HSE06 then relaxed the best few at the charges that might be stable, with further starts where a carrier might settle on one atom. In the main cell the lowest states' energies add r²SCAN's change from that k-point to a 2×2×2 mesh. Charged cells have Kumagai and Oba's correction (Phys. Rev. B 89, 195205), by our own code, with the static permittivity. Band edges are the perfect crystal's in the same functional, a hybrid's from a coarse mesh plus r²SCAN's change to a fine one, and they aren't shifted to the measured gap. As a check of the size, r²SCAN's lowest structures were relaxed again in the large cell. There is no spin–orbit coupling, dispersion term or vibrational energy. Each run's spin is collinear and fixed. Open shells with no net spin were tried only on dangling bonds in a covalent crystal, or where some moments had turned over by themselves. Holes on separate anions were mostly tried only with parallel spins, so their net spin is undecided.", "known_error": "Against 60 measured levels of pairs, most of them in Si and none a deep one in an oxide, this method's HSE06 missed by 0.09 eV on average and by at most 0.42, so close levels or spins may be in the wrong order, and 14 of the 60 came out metastable or at or beyond a band's edge. Against 18 measured binding energies HSE06 missed by 0.21 eV on average and by at most 0.74, nearly always binding too strongly. Other functionals' values weren't checked against measurements. Levels in wide-gap oxides and nitrides are probably less sure, since they move with the share of exact exchange. The large cell moved about 95% of r²SCAN's levels and bindings by 0.09 eV or less, though it tends to move a layered host's further. Searching 61 defects again, with three times the random moves, found a lower state in HSE06 for 5 of them, by 0.2 to 0.5 eV, and at 7 of 183 stable charges.", "definitions": "The two parts are nearest neighbours of their kinds of site, and an interstitial lies beside its partner or on an atom beside it. A binding energy is the separate parts' energy less the pair's, so it's positive where they attract. At a fixed charge the parts share it in the cheapest way that their counted states allow, which may leave a hole (h⁺) or an electron (e⁻) to the crystal. At a given Fermi level each has its own stable charge, and electrons come and go at that level. A neutral defect is the lowest of its neutral state and its charged ones with their carriers given to the crystal, at the band's edge or self-trapped. Each charge has the lowest sites, shape and spin that were found for it, so a level may join states on unlike sites. Levels are thermodynamic. Stable charges, structures and unlabelled values are HSE06's. A level at or just beyond an edge is of a localised state, and may lie inside the real gap, above all where HSE06's is too narrow. Another functional's values are for the same charges, from its own valence band, and may lie outside its own gap. They're left out where no such state was obtained in it, or its lowest isn't counted. A state isn't counted if a carrier has over 30% of its weight spread on the far half of the atoms, so shallow, hydrogen-like levels are missing, and such a donor or acceptor shows as charged across the gap. Nor is one in which the host breaks down at an extreme charge, by joining its anions with more holes than the parts bring or by further atoms leaving their sites, though most that have a milder charge's shape do count, as do most pairs with v_O at +2. Such states weren't searched in full. A state's energy is its cell's less the perfect cell's, with its electrons exchanged at the valence band's top and no reservoir for its atoms. Its nearest atoms are in Å from its middle. An atom's moment is the spin in its share of the cell, which can be a neighbour's dangling bond's. A small v is a vacancy.", "notes_with_values_in_HSE06_unless_they_name_another_method": [], "band_gap_eV": {"HSE06": 1.14, "r2SCAN": 0.77}, "binding_energies": {"at_fixed_charge": [{"reaction": "Bi_Si(+1) + P_Si(+1) → Bi_Si–P_Si(+2)", "binding_eV": {"HSE06": -0.48, "r2SCAN": -0.45, "r2SCAN_in_the_large_cell": -0.45}}, {"reaction": "Bi_Si(0) + P_Si(+1) → Bi_Si–P_Si(+1)", "binding_eV": {"HSE06": 0.04}}, {"reaction": "Bi_Si(0) + P_Si(+1) + e⁻ → Bi_Si–P_Si(0)", "binding_eV": {"HSE06": 0.55}}], "by_fermi_level_in_HSE06": [{"fermi_level": "the valence band's top", "reaction": "Bi_Si(+1) + P_Si(+1) → Bi_Si–P_Si(+2)", "binding_eV": {"HSE06": -0.48}}, {"fermi_level": "mid-gap", "reaction": "Bi_Si(+1) + P_Si(+1) → Bi_Si–P_Si(+2)", "binding_eV": {"HSE06": -0.48}}, {"fermi_level": "the conduction band's bottom", "reaction": "Bi_Si(0) + P_Si(+1) + e⁻ → Bi_Si–P_Si(0)", "binding_eV": {"HSE06": 0.55}}], "between_neutral_defects_in_HSE06": {"binding_eV": {"HSE06": 0.55}, "with_their_carriers_in_the_crystal": ["P_Si(+1)"]}, "further_apart_in_r2SCAN": {"charge": 2, "about": "Some pairings beyond nearest neighbours, on the nearest pair's kinds of site, each relaxed once at its spin, with no search. A negative energy means that it's bound more strongly.", "pairings": [{"sites_apart_Å": 3.85, "energy_above_the_nearest_pair_eV": {"r2SCAN": -0.15}}, {"sites_apart_Å": 4.52, "energy_above_the_nearest_pair_eV": {"r2SCAN": -0.17}}, {"sites_apart_Å": 5.45, "energy_above_the_nearest_pair_eV": {"r2SCAN": -0.22}}]}}, "stable_charges_in_HSE06": [2, 1, 0], "charge_transition_levels": [{"transition": "(+2/+1)", "above_valence_band_eV": {"HSE06": 0.59, "r2SCAN": 0.28, "r2SCAN_in_the_large_cell": 0.28}, "below_conduction_band_in_HSE06_eV": 0.55}, {"transition": "(+1/0)", "above_valence_band_eV": {"HSE06": 0.63, "r2SCAN": 0.45, "r2SCAN_in_the_large_cell": 0.45}, "below_conduction_band_in_HSE06_eV": 0.51}], "parts_alone": {"Bi_Si": {"stable_charges_in_HSE06": [1, 0], "charge_transition_levels": [{"transition": "(+1/0)", "above_valence_band_eV": {"HSE06": 1.1}, "below_conduction_band_in_HSE06_eV": 0.04}]}, "P_Si": {"stable_charges_in_HSE06": [1], "charge_transition_levels": []}}, "states": [{"method": "HSE06, with r²SCAN's change to the finer mesh in its energy", "charge": 2, "stable_for_fermi_levels_eV": [0.0, 0.59], "net_spin_μB": 0, "structure": "One Bi lies on a 4-fold site of Si, with 1 P at 2.62 Å and 3 Si at 2.63 Å. One P lies on a 4-fold site of Si, with 3 Si at 2.33 Å and 1 Bi at 2.62 Å. Those two atoms are 2.62 Å apart.", "energy_eV": {"HSE06": -11883.231}, "of_which_Kumagai_Oba_correction_eV": 0.545, "nearest_atoms": ["Bi -0.76 0.75 0.76", "P 0.76 -0.75 -0.76", "Si 2.04 0.72 -2.04", "Si 2.04 -2.03 0.71", "Si -0.71 -2.03 -2.04", "Si -2.24 2.24 -0.82", "Si 0.82 2.24 2.24", "Si -2.25 -0.83 2.25"]}, {"method": "HSE06, with r²SCAN's change to the finer mesh in its energy", "charge": 1, "stable_for_fermi_levels_eV": [0.59, 0.63], "net_spin_μB": 1, "structure": "One P lies 0.39 Å from a 4-fold site of Si, with 3 Si at 2.29 to 2.30 Å and 1 Bi at 2.74 Å. One Bi lies on a 4-fold site of Si, with 3 Si at 2.63 to 2.64 Å and 1 P at 2.74 Å. Those two atoms are 2.74 Å apart. Its largest moments, in μB, are 0.21 on P and 0.13 on Bi.", "energy_eV": {"HSE06": -11882.642}, "of_which_Kumagai_Oba_correction_eV": 0.174, "nearest_atoms": ["P -0.79 -0.78 -0.80", "Bi 0.79 0.78 0.80", "Si -1.98 0.77 -1.99", "Si 0.77 -1.98 -1.99", "Si -1.98 -1.97 0.76", "Si 2.33 -0.70 2.33", "Si -0.70 2.33 2.33", "Si 2.32 2.32 -0.70"]}, {"method": "HSE06, with r²SCAN's change to the finer mesh in its energy", "charge": 0, "stable_for_fermi_levels_eV": [0.63, 1.14], "net_spin_μB": 0, "structure": "One P lies between the sites, with 3 Si at 2.27 Å. One Bi lies 0.31 Å from a 4-fold site of Si, with 3 Si at 2.64 Å and 1 P at 3.18 Å. A 4-fold site of Si is empty, 1.13 Å from the P and 2.05 Å from the Bi. Those two atoms are 3.18 Å apart.", "energy_eV": {"HSE06": -11882.012}, "of_which_Kumagai_Oba_correction_eV": 0, "nearest_atoms": ["P -0.83 -0.82 -0.84", "Bi 1.00 1.00 1.02", "Si -1.60 1.16 -1.60", "Si 1.16 -1.60 -1.60", "Si -1.60 -1.60 1.16", "Si 2.66 -0.22 2.66", "Si -0.22 2.66 2.66", "Si 2.65 2.65 -0.23", "Si -2.96 -0.18 -2.96", "Si -0.18 -2.95 -2.96", "Si -2.96 -2.96 -0.18"]}], "search": {"charges_tried": [-2, -1, 0, 1, 2, 3, 4], "r2SCAN_relaxations_in_the_small_cell": 281, "r2SCAN_relaxations_in_the_main_cell": 17, "HSE06_relaxations": 5}, "host_crystal": {"lattice": "relaxed in r²SCAN", "primitive_cell_Å": ["0.0000 2.7221 -2.7221", "-2.7221 -2.7221 0.0000", "0.0000 2.7221 2.7221"], "atoms_Å": ["Si -2.0415 0.6805 -2.0416", "Si -0.6805 2.0416 2.0416"], "static_permittivity_in_r2SCAN_xx_yy_zz": [11.7, 11.7, 11.7], "supercells": {"small": {"atoms": 64, "nearest_image_Å": 10.9}, "main": {"atoms": 216, "nearest_image_Å": 16.3, "matrix": [[-3, -6, -3], [-3, 0, 3], [-3, 0, -3]], "k_point": [0.23, -0.23, -0.25]}, "large": {"atoms": 512, "nearest_image_Å": 21.8}}}, "run_times": ["search of many r²SCAN relaxations, four at a time, in the small cell, 11 runs (64 atoms): 265 to 980 s each on 16 vCPUs (AMD EPYC).", "r²SCAN relaxation, in the main cell, 21 runs: 70 to 333 s each on 8 vCPUs (AMD EPYC).", "HSE06 band edges, in the primitive cell (2 atoms): 7 s on 32 vCPUs (AMD EPYC).", "r²SCAN band edges, in the primitive cell, 2 runs (2 atoms): 6 to 14 s each on 32 vCPUs (AMD EPYC).", "HSE06 relaxation, in the main cell, 6 runs: 7 to 21 s each on one H100.", "r²SCAN single point, in the main cell on 2×2×2 k-points, 11 runs: 87 to 297 s each on 16 vCPUs (AMD EPYC).", "r²SCAN single point, in the main cell, 3 runs: 54 to 127 s each on 8 vCPUs (AMD EPYC).", "r²SCAN relaxation, in the large cell: 113 s on 32 vCPUs (AMD EPYC).", "r²SCAN relaxation, in the large cell, 3 runs: 8 to 16 s each on one H100."]}